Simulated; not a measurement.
{"formula": "CuZn2Cl6", "space_group": "C2/c", "property": "a calculation that gave no result", "of": {"calculation": "magnetocrystalline anisotropy", "settings": {"functional": "r2SCAN", "self-consistent": false}}, "method": {"name": "magnetocrystalline anisotropy, for the crystal as relaxed in r²SCAN+U+rVV10 (U = 3 eV on Cu)", "program": "dft"}, "notes": ["The remaining notes are on the crystal's structure and ground state.", "In our tests on five chlorides and bromides, the gap in r²SCAN with a U was up to 1.5 eV too narrow.", "r²SCAN+U+rVV10 can choose the wrong magnetic order, or give one to a crystal that really has none."], "caution": "The crystal's structure or ground state is in some doubt; see the notes after the results.", "structure": {"cell": {"a": 13.221, "b": 11.249, "c": 6.225, "beta": 114.28}, "sites": [["Cu", "4e", 0, 0.1729, 0.25], ["Zn", "8f", 0.1956, 0.4073, 0.3137], ["Cl", "8f", 0.1202, 0.2399, 0.1057], ["Cl", "8f", 0.1201, 0.0945, 0.5961], ["Cl", "8f", 0.1312, 0.423, 0.5974]], "relaxed_in": "r²SCAN+U+rVV10 (U = 3 eV on Cu)", "starting_structure": "a calculated one from the Alexandria database"}, "ground_state": {"method": "r²SCAN+U+rVV10", "program": "dft", "energy_above_hull_meV_per_atom": 50, "magnetic_order": "ferromagnetic", "kind_of_order_is_decided_in_this_method": false}, "notes_on_the_results": {"notes": ["The anisotropy is not settled, since second variation couldn't be solved, and self-consistent runs alone aren't made for an order of so low a symmetry. The finest k-mesh has 36 points, with a smearing of 0.05 eV.", "The remaining notes are on the crystal's structure and ground state.", "The magnetic order is undecided, since the lowest states are too close to rank with confidence."]}, "run_times": {"this_calculation": ["r²SCAN single point with force-theorem magnetic anisotropy, stopped by an error (18 atoms, 24 k-points, spin-polarised): 48 s on 16 vCPUs (Intel Xeon).", "r²SCAN single point (18 atoms, 24 k-points, spin-polarised): 60 s on 4 vCPUs (Intel Xeon).", "r²SCAN single point (18 atoms, 36 k-points, spin-polarised): 29 s on 16 vCPUs (Intel Xeon).", "pymatgen, Ewald sums of magnetic dipoles: 2 s on 4 vCPUs (AMD EPYC).", "Together these used 25 vCPU-minutes."]}}